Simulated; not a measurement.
{"title": "Diffusion of Hf through Ni₂Si, by Ni vacancies", "series": ["Guests in Ni₂Si, on the Ni site", "Hf in silicides, on a metal's site"], "method": "Plane-wave PAW DFT in our DFT code, in a neutral periodic cell of the ideal crystal, of fixed size, at 0 K, with no zero-point energy or spin–orbit coupling. The learned potential PET-OMat-S 1.0 proposed starting structures, and gives none of the values. r²SCAN relaxed them with quicker settings: a 2×2×2 k-mesh, a smearing of 0.2 eV, coarser grids, larger cores for a host's late metals, and plane waves that fade out around 390 eV. r²SCAN's energies are single points at those structures, on a 7×7×6 mesh (interpolated from a coarser one) with that cutoff at 510 eV and a search for lower electronic and magnetic states, and are extrapolated from a smearing of 0.1 eV to none. PBEsol, RPBE and optB86b-vdW gave single points on the coarse mesh, with spin only where r²SCAN has moments and with those structures stretched to each one's own lattice, and take r²SCAN's correction for the mesh.", "search": "The potential found 49 forms and tried 125 paths between them. r²SCAN then made 41 relaxations, screened the saddles that could matter by single points, and made 25 climbing-image elastic bands, from bent starts. No saddle's vibrations were calculated. The search allows one vacancy, within 4.6 Å of the guest, and at most one host atom on a wrong site, so it leaves out clusters of vacancies. This is diffusion through the perfect lattice, while in a real film grain boundaries are often much faster.", "definitions": "The migration barrier is the highest saddle of the lowest path found on which the guest can travel without end, over the defect's lowest form. The pair has to travel as a whole, so the vacancy must also get round the guest, or leave it and come back. A binding energy is positive where the two attract. The activation energies are the highest saddle over the lone guest on its site, with and without the cost of making the vacancy, and hold at low temperature while few guests are paired. But where a vacancy costs less than the binding energy, most guests on these sites are paired in equilibrium, so the one with equilibrium vacancies counts from the pair, and equals the migration barrier. Clusters aren't allowed for. A guest that prefers another sort of site has to pay that difference too. A removed host atom goes to a reservoir at either of two limits. Each is where the host meets that pure element (face-centred cubic Ni; diamond-cubic Si) or, if that comes first, where the other element's vacancies cost nothing. Each method has its own limits, which are named as in r²SCAN. These are outer bounds, which ignore antisites, the host's other compounds and any that the guest would form. A relaxation volume is by how much the defect would swell the crystal at a fixed shape (which the bulk modulus also assumes), and directions are on the conventional cell's three axes.", "known_errors": "Against measurements, the main method's activation energies with equilibrium vacancies, taken at a pure element's chemical potential or midway between the two and not at these records' narrower limits, were 51% off on average (2.25 eV, and at worst 101% too high, for Mo in MoSi₂) for 10 cases in TiC, ZrC, NbC, NiAl, MoSi₂, TiSi₂, CoSi₂ and TiN, and 9 were too high. That misses our mark for the values. The other functionals erred alike. The cell's size and the search's limits explain a part. The rest, which wasn't tested, is probably that real samples are off stoichiometry, and diffuse by clusters of defects or along boundaries. So diffusion in a real film may be many decades faster. The barrier wasn't checked apart from the other terms. In tests, a final mesh 1.6 times as dense moved 9 barriers by 0.01 eV on average (0.4% of their size, and 0.03 eV at most), and 21 vacancies' formation energies by 0.03 eV on average (1.4% of their size, and 0.13 eV at most). Cells of twice the size moved 14 barriers by 0.09 eV on average (3.0% of their size, and 0.39 eV at most), and 12 vacancies' formation energies by 0.07 eV on average (2.3% of their size, and 0.29 eV at most). VASP in our DFT code's place moved 7 barriers by 0.01 eV on average (0.3% of their size, and 0.02 eV at most), and 4 vacancies' formation energies by 0.01 eV on average (0.3% of their size, and 0.02 eV at most). The search can miss a lower path or form. Of 53 routes that a test searched again, twice as hard and with other potentials, 4 ended with a saddle or a resting form over 0.1 eV lower, and 2 with one that much higher, by up to 23% of the barrier. Binding energies are less sure in proportion. The denser mesh moved 7 of them by 0.03 eV on average (9% of their size, and 0.06 eV at most), and the larger cells moved 10 by 0.04 eV (10%, and 0.14 eV at most).", "host": {"name": "Ni₂Si", "structure": "Co₂Si type", "space_group": "Pnma (62)", "r²SCAN lattice constants, Å": [4.93, 3.698, 7.01], "r²SCAN bulk modulus, GPa": 219, "supercell": "96 sites, at least 10.19 Å from their images", "formation energy, eV per atom": {"r²SCAN": -0.53, "PBEsol": -0.62, "RPBE": -0.51, "optB86b-vdW": -0.54}, "r²SCAN mean Bader charges, e": {"Ni": -0.28, "Si": 0.56}, "r²SCAN chemical potentials, in eV from the pure elements'": {"Ni-rich": {"Ni": 0.0, "Si": -1.58}, "Si-rich": {"Ni": -0.79, "Si": 0.0}}}, "values": {"migration barrier, eV": {"r²SCAN": 1.98, "PBEsol": 1.93, "RPBE": 1.75, "optB86b-vdW": 1.85}, "vacancy's formation energy, eV": {"against pure Ni": {"r²SCAN": 1.15, "PBEsol": 1.26, "RPBE": 1.13, "optB86b-vdW": 1.16}, "Ni-rich": {"r²SCAN": 1.15, "PBEsol": 1.26, "RPBE": 1.13, "optB86b-vdW": 1.16}, "Si-rich": {"r²SCAN": 0.36, "PBEsol": 0.32, "RPBE": 0.36, "optB86b-vdW": 0.36}}, "activation energy with equilibrium vacancies, eV": {"Ni-rich": {"r²SCAN": 2.69, "PBEsol": 2.73, "RPBE": 2.52, "optB86b-vdW": 2.63}, "Si-rich": {"r²SCAN": 1.98, "PBEsol": 1.93, "RPBE": 1.75, "optB86b-vdW": 1.85}}, "binding energy of the lowest pair, eV": {"r²SCAN": 0.44, "PBEsol": 0.46, "RPBE": 0.37, "optB86b-vdW": 0.39}, "activation energy at a fixed concentration of vacancies, eV": {"r²SCAN": 1.53, "PBEsol": 1.48, "RPBE": 1.38, "optB86b-vdW": 1.46}, "the path's highest hop that moves the guest": {"in which": "the guest moves 2.39 Å", "its top over the lowest pair, eV": {"r²SCAN": 1.98, "PBEsol": 1.87, "RPBE": 1.8, "optB86b-vdW": 1.87}}, "directions": "That barrier is for travel along [1 0 0] or any equivalent. A vacancy that goes further than 4.6 Å from the guest wasn't tried, and might open more directions at that barrier.", "migration barrier within the (0 0 1) plane or any equivalent (an upper bound), eV": {"r²SCAN": 2.0, "PBEsol": 1.98, "RPBE": 1.8, "optB86b-vdW": 1.87}, "migration barrier in all three dimensions (an upper bound), eV": {"r²SCAN": 2.28, "PBEsol": 2.14, "RPBE": 2.05, "optB86b-vdW": 2.11}, "agreement": "r²SCAN, PBEsol, RPBE and optB86b-vdW put the migration barrier from 1.75 to 1.98 eV, a spread of 12% of r²SCAN's value."}, "rates": {"about": "Each is log₁₀ of a rate in s⁻¹, as ν exp(−E/kT) with that functional's energy. ν is 2.6 THz, the frequency in a sine-shaped well of the limiting hop's r²SCAN height, length and mass. That leaves out the entropy and the number of equivalent hops, which can add two or more decades, and an error of 0.1 eV is 0.75 decades at 400 °C.", "one pair's passages over the highest saddle": {"100 °C": {"r²SCAN": -14.3, "PBEsol": -13.7, "RPBE": -11.2, "optB86b-vdW": -12.5}, "400 °C": {"r²SCAN": -2.4, "PBEsol": -2.0, "RPBE": -0.7, "optB86b-vdW": -1.4}, "800 °C": {"r²SCAN": 3.1, "PBEsol": 3.3, "RPBE": 4.2, "optB86b-vdW": 3.7}}}, "the lowest form, in r²SCAN": {"form": "The guest is on a site of Ni, 0.12 Å from its centre. Empty site: Ni (4.0 Å from the guest).", "guest's nearest atoms' distances, Å": {"Ni": [2.6, 2.65, 2.65, 2.66, 2.66, 2.66, 2.7, 2.76, 3.08, 3.25, 3.38], "Si": [2.62, 2.65, 2.66, 2.7, 2.74, 3.32]}, "guest's Bader charge, e": 1.63, "guest's Bader volume, Å³": 11.6, "guest's moment, μB": 0.0, "relaxation volume, Å³": 7.5, "atoms around the guest (x y z from it, Å)": "Ni 1.66 -1.74 -0.98; Si -1.53 2.05 -0.58; Si 1.13 0.08 -2.39; Ni 0.72 0.07 2.55; Ni -2.56 0.09 0.69; Ni 2.56 0.07 0.71; Ni 1.60 1.90 -0.96; Si 1.32 -1.85 1.38; Ni -1.10 -1.77 1.66; Ni -2.04 0.14 -1.77; Si -1.86 -1.85 -0.65; Si 1.32 1.97 1.38; Ni -1.03 1.92 1.68; Ni -0.41 -1.65 -2.56; Ni -0.39 1.85 -2.64; Si -1.57 0.07 2.92; Ni -0.02 -3.38 -0.03"}, "the highest saddle, in r²SCAN": {"on a hop in which": "the guest moves 2.39 Å", "guest's nearest atoms' distances, Å": {"Ni": [2.46, 2.47, 2.72, 2.9, 2.94, 3.0, 3.04], "Si": [2.48, 2.52, 2.64, 3.14]}, "guest's Bader charge, e": 1.54, "guest's Bader volume, Å³": 13.0, "guest's moment, μB": 0.0, "relaxation volume, Å³": 9.6, "atoms around the guest (x y z from it, Å)": "Ni -2.21 -1.05 -0.22; Ni 1.33 -0.94 1.86; Si -0.88 1.29 -1.92; Si 2.20 1.03 0.69; Si -1.18 -0.94 2.16; Ni 1.84 0.95 -1.76; Ni -0.61 -2.70 0.85; Ni 0.46 2.80 -0.78; Ni -1.27 -0.83 -2.59; Ni 2.89 -0.94 -0.15; Si -0.76 -2.69 -1.42; Si 1.65 -2.75 0.52; Ni 0.02 0.92 3.14; Si 1.22 -0.89 -2.98; Ni -1.98 2.71 -0.23; Ni 1.09 2.74 1.68; Si -3.25 0.90 0.49"}, "path": {"about": "Energies here are r²SCAN's with the quicker settings, over form A, which is the lowest with the final ones. These hops can be repeated without end, and each round advances the guest by 2.47 Å along [1 0 0] on average.", "forms": {"A": {"energy, eV": 0.0, "form": "The guest is on a site of Ni, 0.12 Å from its centre. Empty site: Ni (4.0 Å from the guest)."}, "B": {"energy, eV": 0.33, "form": "The guest is on a site of Ni, 0.06 Å from its centre. Empty site: Ni (2.5 Å from the guest)."}, "C": {"energy, eV": 0.59, "form": "The guest is on a site of Ni, 0.05 Å from its centre. Empty site: Ni (2.6 Å from the guest)."}, "D": {"energy, eV": 0.4, "form": "The guest is on a site of Ni, 0.06 Å from its centre. Empty site: Ni (4.6 Å from the guest)."}, "E": {"energy, eV": 0.42, "form": "The guest is on a site of Ni, 0.05 Å from its centre. Empty site: Ni (4.5 Å from the guest)."}, "F": {"energy, eV": 0.4, "form": "The guest is on a site of Ni, 0.05 Å from its centre. Empty site: Ni (4.5 Å from the guest)."}, "G": {"energy, eV": 0.5, "form": "The guest is on a site of Ni, 0.06 Å from its centre. Empty site: Ni (3.7 Å from the guest)."}, "H": {"energy, eV": 0.42, "form": "The guest is on a site of Ni, 0.2 Å from its centre. Empty site: Ni (2.4 Å from the guest)."}, "I": {"energy, eV": 0.96, "form": "The guest is on a site of Ni, 0.39 Å from its centre. Empty site: Ni (2.2 Å from the guest)."}, "J": {"energy, eV": 0.52, "form": "The guest is on a site of Ni, 0.47 Å from its centre. Empty or shared sites: Si (1.8 Å from the guest), Ni (3.7 Å from the guest). An atom of Si (2.7 Å from the guest) lies off the sites, 2.16 Å from an atom of Ni."}, "K": {"energy, eV": 1.17, "form": "The guest is on a site of Ni, 0.28 Å from its centre. Empty site: Ni (2.4 Å from the guest)."}}, "hops": [{"from": "A", "to": "B", "in which": "an atom of Ni moves 2.75 Å", "top, eV": 1.94}, {"from": "B", "to": "C", "in which": "an atom of Ni moves 2.63 Å", "top, eV": 1.97}, {"from": "C", "to": "D", "in which": "an atom of Ni moves 2.36 Å", "top, eV": 1.4}, {"from": "D", "to": "E", "in which": "an atom of Ni moves 2.41 Å", "top, eV": 1.68}, {"from": "E", "to": "F", "in which": "an atom of Ni moves 2.58 Å", "top, eV": 1.42}, {"from": "F", "to": "G", "in which": "an atom of Ni moves 2.45 Å", "top, eV": 1.58}, {"from": "G", "to": "H", "in which": "an atom of Ni moves 2.44 Å", "top, eV": 1.11}, {"from": "H", "to": "I", "in which": "the guest moves 2.01 Å", "top, eV": 1.29}, {"from": "I", "to": "J", "in which": "an atom of Ni moves 2.34 Å", "top, eV": null, "note": "Its top wasn't converged in DFT, but was judged to lie below the highest."}, {"from": "J", "to": "K", "in which": "an atom of Ni moves 2.56 Å", "top, eV": 1.97}, {"from": "K", "to": "C", "in which": "the guest moves 2.39 Å", "top, eV": 2.03}, {"from": "C", "to": "B", "in which": "an atom of Ni moves 2.63 Å", "top, eV": 1.97}, {"from": "B", "to": "A", "in which": "an atom of Ni moves 2.75 Å", "top, eV": 1.94}]}, "run_times": ["r²SCAN relaxation of the perfect supercell, in our DFT code (96 atoms): 31 s on 16 vCPUs (AMD EPYC).", "r²SCAN single points at the full cutoff, on the fine mesh with a search for lower electronic states, and on the coarse mesh, in our DFT code, 12 runs (95 to 96 atoms): 29 to 40 s each on one H100.", "single points in PBEsol, RPBE, optB86b-vdW, in our DFT code, 4 runs (95 to 96 atoms): 11 to 41 s each on one H100.", "relaxations of a reference crystal or molecule in each functional, in our DFT code, 8 runs (1 to 12 atoms): 6 to 52 s each on 8 vCPUs (AMD EPYC).", "a search for forms and paths with the learned potential PET-OMat-S 1.0, which only proposes structures (95 atoms): 590 s on 8 vCPUs (Intel Xeon).", "a stretch of the search for the lowest path, which is many r²SCAN relaxations and elastic bands, in our DFT code (95 atoms): 359 s on one H100.", "a search for single sites' forms with the learned potential PET-OMat-S 1.0, which only proposes structures, 2 runs (95 to 96 atoms): 110 to 501 s each on 4 vCPUs (AMD EPYC, Intel Xeon).", "r²SCAN relaxations of one site, in our DFT code, 2 runs (95 to 96 atoms): 77 to 171 s each on 8 vCPUs (AMD EPYC, AMD EPYC 9755)."]}